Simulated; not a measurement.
{"formula": "PbBeF4", "space_group": "Pnma", "property": "electronic permittivity and Born charges", "method": {"name": "HSE06 perturbation theory, with the ions held, on the structure from r²SCAN+rVV10", "program": "dft", "known_error": "In our tests of HSE06 on 19 crystals without moments, the electronic permittivity was typically 2% from the measured one, and at worst 35% too low."}, "notes": ["The indices and the reflectance, at normal incidence, hold well below the gap and above the vibrations, and the polarisability is by Clausius and Mossotti's relation. A single permittivity is a mean over directions, and the single index and the reflectance follow from the mean electronic permittivity. The principal indices are listed lowest first, and the birefringence is their spread.", "Tensors have x along a and y in the plane of a and b, and a Born tensor is that of the atom at its site's listed position, with a row for each direction of the field. An element's sites are numbered in the structure's order.", "The values leave out spin–orbit coupling.", "The remaining notes are on the crystal's structure and ground state.", "Without spin–orbit coupling, the gap in r²SCAN+rVV10 of a halide of Tl or Pb is typically about 10% too narrow.", "With spin–orbit coupling a gap in r²SCAN+rVV10 is usually too narrow, so it needn't be nearer the real one than the gap without."], "caution": "Some of these results are doubtful; see the notes after them.", "values": {"electronic_permittivity": 2.5, "refractive_index": 1.58, "principal_refractive_indices": [1.573, 1.584, 1.586], "birefringence": 0.013, "reflectance_below_the_gap": 0.051, "electronic_polarisability_Å3_per_formula_unit": 6.48, "electronic_permittivity_tensor": [[2.51, 0, 0], [0, 2.51, 0], [0, 0, 2.47]], "born_charges_e": [{"site": "Pb", "mean": 3.06, "tensor": [[3.27, 0, 0.14], [0, 2.8, 0], [-0.01, 0, 3.1]]}, {"site": "Be", "mean": 2.07, "tensor": [[1.99, 0, -0.17], [0, 2.27, 0], [0.09, 0, 1.94]]}, {"site": "F1", "mean": -1.28, "tensor": [[-0.93, 0, 0.45], [0, -0.94, 0], [0.5, 0, -1.99]]}, {"site": "F2", "mean": -1.31, "tensor": [[-0.96, 0, -0.24], [0, -1.24, 0], [-0.45, 0, -1.73]]}, {"site": "F3", "mean": -1.26, "tensor": [[-1.68, -0.55, 0.01], [-0.58, -1.44, -0.02], [-0.03, -0.03, -0.66]]}]}, "measured": ["Measured on BePbF4 (phase not stated): refractive index 1.612 (at 589 nm, least principal value).", "Measured on BePbF4 (phase not stated): refractive index 1.62 (at 589 nm, greatest principal value)."], "structure": {"cell": {"a": 8.736, "b": 5.334, "c": 6.996}, "sites": [["Pb", "4c", 0.2428, 0.25, 0.2512], ["Be", "4c", 0.0584, 0.25, 0.764], ["F", "4c", 0.1328, 0.25, 0.5622], ["F", "4c", 0.2003, 0.25, 0.9021], ["F", "8d", -0.0329, 0.0091, 0.7954]], "relaxed_in": "r²SCAN+rVV10", "starting_structure": "a calculated one from the Materials Project"}, "ground_state": {"method": "r²SCAN+rVV10", "program": "dft", "energy_above_hull_meV_per_atom": 58, "magnetic_order": "none"}, "notes_on_the_results": {"notes": ["Light that passes straight through the layers has indices of 1.573 and 1.586, which differ by 0.013.", "The structure's stability wasn't tested in HSE06. In r²SCAN+rVV10 a vibration at Γ is imaginary, at 32i cm⁻¹.", "The remaining notes are on the crystal's structure and ground state.", "The crystal's relaxation moved far from the starting structure.", "The crystal lies 58 meV per atom above another structure of this formula, one built by analogy with a form of SrBeF₄, in space group P2_1/c."]}, "run_times": {"this_property": ["HSE06 single point (24 atoms, 12 k-points): 13 s on 16 vCPUs (AMD EPYC).", "HSE06 DFPT permittivity and Born charges with their ground state (24 atoms, 12 k-points, further k-points of its own for the field's response): 63 s on 16 vCPUs (AMD EPYC).", "Together these used 20 vCPU-minutes."]}}